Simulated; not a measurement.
{"series": "SiHCl3* → SiCl3* + H* on TaSi₂(10-12)", "what_changes": "the layer that covers the face", "about": "These values are gathered from the members' own records, and the series may have further members that aren't given here. A pair of members is compared in the methods that have both. The methods disagree on it if two put it in opposite orders, each by more than any stated margin, and it's otherwise too close to tell if one is within that margin. Signs are counted likewise. A percentage is null where the mean size is within the margin. Agreement between methods doesn't show that they're right.", "quantities": [{"quantity": "the top above the free molecule, in eV", "methods_and_checks": ["Plane-wave PAW DFT. rev-vdW-DF2 made the structures and vibrations, from starts that learned potentials proposed, and r²SCAN+rVV10, optB88-vdW and RPBE are single points on those structures. optB88-vdW is close kin to rev-vdW-DF2, so their agreement shows little. RPBE has no dispersion, so it binds large fragments too weakly, to the slab and to each other. A star marks what is adsorbed. Energies are electronic, with no zero-point energy unless they say so. PET-MAD ran with D3 dispersion. A covered cell keeps its whole layer, and no barrier to getting through that is counted. Against 15 barriers of small molecules on Ru, Rh, Ir and NiAl, derived from measurements (three are those of functionals that match molecular beams, one of them RPBE), the mean absolute error was 0.41 eV (46% of the mean size) in rev-vdW-DF2, 0.50 (55%) in r²SCAN+rVV10, 0.35 (39%) in optB88-vdW and 0.16 (18%) in RPBE. On average rev-vdW-DF2 put the 7 from the gas 0.56 eV (77%) too low, the 5 splittings on the surface 0.29 eV (31%) too low and the 3 recombinations 0.28 eV (22%) too high. In rev-vdW-DF2, 29 differences between them of over 0.2 eV (0.87 on average) were 58% off, and 86% had the right sign. So rev-vdW-DF2 missed our pass mark (0.2 eV and 25%, with differences under 50% off and 85% right in sign). RPBE met it. Trends between faces are barely tested. No measured case had a halogen, a precursor or a large ligand, or was on Mo or a silicide. That check is of clean faces. Among spectators only two values were checked, water's binding among O on Ru and CO's barrier to burning among O on Rh (with 0.44 of a layer, against the measured 0.5), and the mean absolute error was 0.18 eV (20% of the mean size) in rev-vdW-DF2, 0.33 (37%) in r²SCAN+rVV10, 0.18 (21%) in optB88-vdW and 0.27 (30%) in RPBE. These are too few for a pass."], "members": [{"member": "I*, 10 in the cell, or 6.5 a nm²", "note": "Its own record lists doubts. ", "rev-vdW-DF2": 2.6, "r²SCAN+rVV10": 2.83, "optB88-vdW": 2.69, "RPBE": 4.45}, {"member": "Br*, 12 in the cell, or 7.9 a nm²", "note": "Its own record lists doubts. ", "rev-vdW-DF2": 1.84, "r²SCAN+rVV10": 2.2, "optB88-vdW": 1.7, "RPBE": 3.11}, {"member": "Cl*, 12 in the cell, or 7.9 a nm²", "note": "Its own record lists doubts. ", "r²SCAN+rVV10": 1.49, "optB88-vdW": 1.09, "RPBE": 2.79}, {"member": "Si*, 12 in the cell, or 7.9 a nm²", "rev-vdW-DF2": 0.13, "r²SCAN+rVV10": 0.14, "optB88-vdW": 0.12, "RPBE": 1.29}, {"member": "Si*, 18 in the cell, or 11.8 a nm²", "rev-vdW-DF2": 0.21, "r²SCAN+rVV10": 0.25, "optB88-vdW": 0.2, "RPBE": 0.86}, {"member": "F*, 24 in the cell, or 15.7 a nm²", "note": "Its own record lists doubts. ", "r²SCAN+rVV10": 0.84, "optB88-vdW": 0.92, "RPBE": 2.15}]}]}